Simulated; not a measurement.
{"formula": "Gd3NbO7", "space_group": "Pnma", "property": "band gap and magnetic moments under pressure", "method": {"name": "r²SCAN, from cells of slightly less and more volume with the shape and atoms relaxed, at 0 K", "program": "dft", "known_error": "In our tests of r²SCAN on nine mostly stiff crystals without moments, the gap's dE/d ln V was on average 1.0 eV from the measured one and its dE/dP 7 meV per GPa, though a soft crystal's error per GPa can be many times that, and those tests say nothing of a magnet's slopes."}, "notes": ["The remaining notes are on the crystal's structure and ground state.", "In a wide-gap oxide of Ti, V, Nb, Ta, Mo or W, the gap in r²SCAN is typically 0 to 15% below the measured edge of absorption, by our tests.", "r²SCAN can choose the wrong magnetic order, or give one to a crystal that really has none."], "caution": "Some of these results are doubtful; see the notes after them.", "structure": {"cell": {"a": 7.479, "b": 10.679, "c": 7.543}, "sites": [["Gd", "4c", 0.0138, 0.25, 0.2066], ["Gd", "8d", 0.2495, 0.5227, 0.0399], ["Nb", "4c", 0.0037, 0.25, 0.7471], ["O", "4c", 0.2479, 0.25, 0.6652], ["O", "8d", 0.0376, 0.126, 0.9521], ["O", "8d", 0.0431, 0.6121, 0.4087], ["O", "8d", 0.2428, 0.6169, 0.7706]], "relaxed_in": "r²SCAN", "starting_structure": "a calculated one from the Materials Project"}, "values": {"gap_slope_with_pressure_meV_per_GPa": -4.6, "gap_slope_with_log_volume_eV": 0.58, "least_direct_gap_slope_with_log_volume_eV": 0.58, "log_moment_slope_with_log_volume": 0.02, "hydrostatic_bulk_modulus_GPa": 128}, "ground_state": {"method": "r²SCAN", "program": "dft", "energy_above_hull_meV_per_atom": 6, "band_gap_eV": 3.24, "magnetic_order": "antiferromagnetic", "kind_of_order_is_decided_in_this_method": false}, "notes_on_the_results": {"notes": ["With 2% less and more volume (steps of 0.02 in ln V), and the shape and atoms relaxed, in the same magnetic order, the pressure changes by +2.64 and −2.49 GPa, which is a bulk modulus of 128 GPa. Each 1% of volume changes a by 0.26%, b by 0.17% and c by 0.57%.", "The r²SCAN gap changes by −13 meV when squeezed and by +10 meV when stretched, so dE/d ln V is 0.58 eV and dE/dP is −4.6 meV per GPa.", "The gap stays direct, so the least direct gap has nearly the same slope.", "The integral of the spin density's size, which is 1.92 μB per atom, changes by −0.04% when squeezed and by +0.04% when stretched, so d ln m/d ln V is 0.02.", "A slope of under 1 eV in the volume is within the method's error, so even its sign is unsure.", "The remaining notes are on the crystal's structure and ground state.", "The crystal lies 6 meV per atom above another structure of this formula, one from the Materials Project in space group C222_1.", "The magnetic order is undecided, since the lowest states are too close to rank with confidence.", "The gap depends on the order: in r²SCAN and on the same k-points, another state, with a net moment of 7.0 μB per formula unit, has a gap that is 0.12 eV narrower."]}, "run_times": {"this_property": ["r²SCAN relaxation in a fixed cell, 6 runs (44 atoms, 72 k-points, spin-polarised): from 2.3 min (6 steps) to 7.5 min (4 steps) on 16 vCPUs, summing to 24 min.", "r²SCAN single point with band energies, 3 runs (44 atoms, 72 k-points, bands at 39 k-points, spin-polarised): 51 s to 2.2 min each on 16 vCPUs, summing to 4.5 min.", "Together these used 7.7 vCPU-hours."]}}